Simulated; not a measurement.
{"formula": "Cr2ZnC", "space_group": "P6_3/mmc", "property": "orbital make-up of the electronic states", "method": {"name": "r²SCAN, with Löwdin's projections of the states", "program": "our DFT code", "known_error": "In our tests on 61 crystals, our DFT code and VASP agreed within 0.05 eV on a centre and 1 point on a share nine times in ten, but another choice of orbitals often changes a share by 10 to 60% of itself, and typically moves a centre by 0.1 eV, or by 0.3 for an early metal's d and 0.7 for a metal's p."}, "notes": ["Our DFT code projects the states on free atoms' orbitals, made orthogonal by Löwdin's method, and our own script averages over energy, so counts and shares are approximate.", "A shell's centre is the mean energy of the middle 80% of its filled states, over all its element's atoms, and its marks are the means around their 10% and 90% points. Its count includes its share of the bonds, so a formally empty shell has one too.", "In our tests against measurement (in arXiv:1505.05245 and arXiv:2007.11150), r²SCAN put the d states of Zn and Cd 1.6 to 3.2 eV too high.", "Energies are from the Fermi level, and states are counted down to −17 eV. A shell may have gaps between its marks, so its centre is a mean and needn't be a level. Weight in a distant band can pull a mark far out, and the centre too.", "Densities of states are of both spins, and are converged to about 5%, except beside narrow peaks and in dips. Those at the Fermi level are averaged over about 0.1 eV, so beside a steep edge they take in its tail.", "The rest of the states lies in shells that aren't named, such as most elements' outer s, or in no orbital, as between the atoms. Most metals' empty p shells aren't projected on, so their neighbours' counts and shares take in part of that weight.", "The remaining notes are on the crystal's structure and ground state.", "r²SCAN puts the magnetic metals Cr, Fe and Co too low in energy beside many of their compounds, so one that has been made can seem unstable, most of all where that element is among its competing phases.", "r²SCAN can give a metal moments that are too large, or that the real one lacks, and can choose the wrong order."], "caution": "The crystal's structure or ground state is in some doubt; see the notes after the results.", "values": {"filled_shells": {"Cr 3d": {"electrons_per_atom": 5.2, "centre_eV": -2.53, "lower_mark_eV": -6.4, "upper_mark_eV": -0.5}, "Zn 3d": {"electrons_per_atom": 10.0, "centre_eV": -7.24, "lower_mark_eV": -7.6, "upper_mark_eV": -6.8}, "C 2p": {"electrons_per_atom": 3.3, "centre_eV": -4.92, "lower_mark_eV": -6.6, "upper_mark_eV": -2.7}}, "states_at_the_fermi_level_per_eV_per_atom": 0.51, "mean_states_per_eV_per_atom_in_ranges_from_the_fermi_level": {"−1.5 to 0 eV": 0.68, "−0.3 to 0 eV": 0.54, "0 to 0.3 eV": 0.5, "0 to 1.5 eV": 0.73}, "shares_at_the_fermi_level_percent": {"Cr 3d": 86, "C 2p": 6, "Zn 3d": 1, "the rest": 8}, "states_at_the_fermi_level_per_eV_per_atom_of_its_element": {"Cr 3d": 0.87, "Zn 3d": 0.011, "C 2p": 0.12}}, "structure": {"cell": {"a": 2.847, "c": 12.877}, "sites": [["Cr", "4f", "1/3", "2/3", 0.5851], ["Zn", "2c", "1/3", "2/3", 0.25], ["C", "2a", 0, 0, 0]], "relaxed_in": "r²SCAN", "starting_structure": "a calculated one from the Open Quantum Materials Database"}, "ground_state": {"method": "r²SCAN", "program": "our DFT code", "energy_above_hull_meV_per_atom": 73, "magnetic_order": "antiferromagnetic"}, "notes_on_the_results": {"notes": ["Within 1.5 eV of the Fermi level the density of states, per eV and atom and averaged over about 0.1 eV, is highest (1.07) at +0.75 eV. Within 1.5 eV of the Fermi level it is lowest (0.48) at +0.25 eV.", "The remaining notes are on the crystal's structure and ground state.", "In its magnetic order, a distortion strains the crystal by up to 0.5% and shifts atoms by up to 0.05 Å, which is averaged out in the structure that is given."]}, "run_times": {"this_property": ["Our DFT code, r²SCAN single point with density of states (16 atoms, 273 k-points, 1,495-point k-mesh for the density of states, spin-polarised): 48 s on 16 vCPUs (AMD EPYC)."]}}